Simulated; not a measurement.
{"formula": "AgCu2PdCl8", "space_group": "P2/m", "property": "magnetic ground state among collinear orders", "method": {"name": "r²SCAN+rVV10", "program": "dft", "known_error": "On oxides and halides that come out as metals without a U in our tests, it told rightly whether a magnet has a net moment or is an antiferromagnet in 25 of 44, and gave moments to 32 of 38 that have no magnetic order. Its competing phases and elements may have used any of our builds. Put on one zero, their energies agreed within 0.13 meV per atom in nine of ten, but about one magnetic run in fifty ended in another state."}, "notes": ["The moments are spins alone, and a site's is that within a sphere whose radius is about 0.4 of its atom's shortest bond.", "A label such as Cl2 counts that element's sites, in the structure's order.", "r²SCAN binds monovalent Cu in halides too weakly against divalent Cu and the metal, by 0.3 to 0.5 eV for each Cu atom in our tests against measurement. So it makes the real CuCl, CuBr and CuI unstable, and halides with less Cu too stable.", "Without a U, r²SCAN+rVV10 can turn an insulating oxide or halide with moments into a metal.", "r²SCAN+rVV10 can give a metal moments that are too large, or that the real one lacks, and can choose the wrong order."], "caution": "Some of these results are doubtful; see the notes after them.", "values": {"magnetic_order": "antiferromagnetic", "kind_of_order_is_decided_in_this_method": false, "net_moment_μB_per_formula_unit": 0.0, "site_moments_μB": {"Ag": [0.32, -0.32], "Cu": [0.54, -0.54], "Pd": [0.05, -0.05], "Cl2": [0.17, -0.17], "Cl3": [0.09, -0.09]}, "list_of_orders": [{"order": "parallel spins", "energy_meV_per_magnetic_atom": 0}, {"order": "spins opposed in none of the Cu–Cu pairs at 3.42 Å, none at 3.45 Å, all of the Ag–Cu pairs at 4.69 Å and all of the Ag–Ag pairs at 5.87 Å", "energy_meV_per_magnetic_atom": 3.0}, {"order": "the ground state's order (spins opposed in none of the Cu–Cu pairs at 3.42 Å, all at 3.45 Å, half of the Ag–Cu pairs at 4.69 Å and none of the Ag–Ag pairs at 5.87 Å)", "energy_meV_per_magnetic_atom": 4.3}, {"order": "spins opposed in all of the Cu–Cu pairs at 3.42 Å, none at 3.45 Å, half of the Ag–Cu pairs at 4.69 Å and none of the Ag–Ag pairs at 5.87 Å", "energy_meV_per_magnetic_atom": 12.6}]}, "structure": {"cell": {"a": 5.912, "b": 6.772, "c": 6.741, "beta": 89.15}, "sites": [["Ag", "1a", 0, 0, 0], ["Cu", "2l", 0.5, 0.2519, 0.5], ["Pd", "1b", 0, 0.5, 0], ["Cl", "2m", 0.285, 0, 0.3733], ["Cl", "2n", 0.2842, 0.5, 0.3746], ["Cl", "4o", 0.2387, 0.2634, 0.8642]], "relaxed_in": "r²SCAN+rVV10", "starting_structure": "a calculated one from the Alexandria database"}, "ground_state": {"method": "r²SCAN+rVV10", "program": "dft", "energy_above_hull_meV_per_atom": 44}, "notes_on_the_results": {"notes": ["By their coarse meshes of k-points, the list's energies can be several meV off.", "The crystal's relaxation moved far from the starting structure.", "The magnetic order is undecided, since the lowest states are too close to rank with confidence. One of them has a net moment of 1.2 μB per formula unit, and the values are for another. Spins are parallel out to 3.36 Å, and opposed in all of the Cu–Cu pairs at 3.41 Å and in half of the Ag–Cu pairs at 4.77 Å. The spins form (010) layers 1.7 to 3.4 Å apart, three up and three down.", "This is the lowest state found from 19 collinear starts. The list's distances and energies, per Ag or Cu atom, are from rougher runs with fewer k-points, on the structure relaxed from parallel spins. With the two compared states relaxed and with the full k-points, this state lies 4.2 meV per Ag or Cu atom below parallel spins. The list leaves out further states, from +4.5 up.", "The ground state's Fermi level lies about 0.2 eV below a gap of about 0.3 eV, with 2 holes between them for every 24 atoms."]}}